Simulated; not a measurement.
{"formula": "Ni2RhPd", "space_group": "Pmmm", "property": "electric field gradients and quadrupole couplings", "method": {"name": "r²SCAN", "program": "our DFT code", "known_error": "In our tests on 74 crystals, none a known magnet or with a U, 83 quadrupole couplings lay typically 10% from the measured ones, but small ones can be far off, and in four salts with nearly degenerate d orbitals Fe's Mössbauer splittings were mostly 1.6 to 3 times too large."}, "notes": ["The gradients are for atoms at rest. Vzz is the tensor's principal value of largest size. A coupling is the size of eQVzz/h, for the isotope's tabulated quadrupole moment Q (Stone, IAEA, INDC(NDS)-0833, 2021).", "The gradient at Pd is what is left of large parts that cancel. In our repeats of gradients over 0.3 × 10²¹ V/m² that passed our other checks, our DFT code's and VASP's sizes differed by over a quarter at 3 of 36 sites of Pd and 12 of 55 of Pt.", "The gradient at Ni is less sure than the known error says. In our repeats of gradients over 0.3 × 10²¹ V/m² that passed our other checks, our DFT code's and VASP's sizes differed by over a quarter at 17 of 48 sites of Ni and 12 of 44 of Ir, against 4% of all others.", "The gradients are those of the magnetic state, whose order, uneven filling of the orbitals or slight distortion can give a site a gradient or an asymmetry that the structure's symmetry forbids. Where it makes a site's atoms differ, the largest is given. An NQR line leaves out the hyperfine field of that order, which would split it.", "The remaining notes are on the crystal's structure and ground state.", "r²SCAN can give a metal moments that are too large, or that the real one lacks, and can choose the wrong order."], "caution": "Some of these results are doubtful; see the notes after them.", "structure": {"cell": {"a": 2.646, "b": 3.585, "c": 5.344}, "sites": [["Ni", "2q", 0, 0, 0.2396], ["Rh", "1f", 0.5, 0.5, 0], ["Pd", "1h", 0.5, 0.5, 0.5]], "relaxed_in": "r²SCAN", "starting_structure": "a calculated one from the Alexandria database"}, "values": {"sites": {"Ni": {"Vzz_1e21_V_per_m2": -1.65, "asymmetry": 0.56, "Vzz_axis": "along b", "isotope": "61Ni", "quadrupole_coupling_size_MHz": 6.47, "highest_NQR_line_MHz": 3.4}, "Rh": {"Vzz_1e21_V_per_m2": 0.52, "asymmetry": 0.43}, "Pd": {"Vzz_1e21_V_per_m2": 1.04, "asymmetry": 0.6, "isotope": "105Pd", "quadrupole_coupling_size_MHz": 16.6, "highest_NQR_line_MHz": 4.7}}}, "ground_state": {"method": "r²SCAN", "program": "our DFT code", "energy_above_hull_meV_per_atom": 40, "magnetic_order": "ferromagnetic"}, "notes_on_the_results": {"notes": ["By Löwdin's projections, Ni's d orbitals hold 8.72 electrons, and dxy + dx²−y² − (dxz + dyz)/2 − dz² is −0.02, with z along the axis of Vzz. These counts move charge from anions to cations, so they compare only between sites with like neighbours, and to about 0.03 electron. A positive imbalance makes Vzz more positive, but uneven p orbitals, which aren't counted, often outweigh it.", "At Rh and Pd, a coarser mesh of k-points may change the gradient by up to a quarter, or by 0.04 × 10²¹ V/m² where it is small.", "The remaining notes are on the crystal's structure and ground state.", "The ground state leaves out spin–orbit coupling, which is strong on Rh, and can change or remove the moments, and with them the order and any gap."]}, "run_times": {"this_property": ["Our DFT code, r²SCAN single point with electric field gradients, 2 runs (4 atoms, spin-polarised): 66 s (7,744 k-points) and 2.1 min (19,140 k-points) on 16 vCPUs (AMD EPYC).", "Our DFT code, r²SCAN single point (4 atoms, 4,200 k-points, spin-polarised): 52 s on 16 vCPUs (Intel Xeon).", "Together these used 66 vCPU-minutes."]}}